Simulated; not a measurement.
{"formula": "Zr6C3ON2", "space_group": "C2/m", "property": "electric field gradients and quadrupole couplings", "method": {"name": "r²SCAN", "program": "dft", "known_error": "In our tests on 74 crystals, 83 quadrupole couplings of various elements lay typically 10% from the measured ones, and within 25% four times in five, though small ones can be far off."}, "notes": ["The gradients are for atoms at rest. Vzz is the tensor's principal value of largest size. A coupling is the size of eQVzz/h, for the isotope's tabulated quadrupole moment Q (Stone, IAEA, INDC(NDS)-0833, 2021). A site's number counts its element's sites in the structure's order."], "values": {"sites": {"Zr1": {"Vzz_1e21_V_per_m2": 0.45, "asymmetry": 0.1, "isotope": "91Zr", "quadrupole_coupling_size_MHz": 1.89, "highest_NQR_line_MHz": 0.567}, "Zr2": {"Vzz_1e21_V_per_m2": 5.43, "asymmetry": 0.1, "isotope": "91Zr", "quadrupole_coupling_size_MHz": 23.1, "highest_NQR_line_MHz": 6.92}, "Zr3": {"Vzz_1e21_V_per_m2": -5.52, "asymmetry": 0.37, "isotope": "91Zr", "quadrupole_coupling_size_MHz": 23.5, "highest_NQR_line_MHz": 6.88}, "C1": {"Vzz_1e21_V_per_m2": 0.63, "asymmetry": 0.51}, "C2": {"Vzz_1e21_V_per_m2": -0.35, "asymmetry": 0.73}, "O": {"Vzz_1e21_V_per_m2": -0.67, "asymmetry": 0.28, "isotope": "17O", "quadrupole_coupling_size_MHz": 0.415, "highest_NQR_line_MHz": 0.123}, "N": {"Vzz_1e21_V_per_m2": -0.55, "asymmetry": 0.53, "Vzz_axis": "at 50° to its shortest bond (to Zr)", "isotope": "14N", "quadrupole_coupling_size_MHz": 0.27, "highest_NQR_line_MHz": 0.238}}}, "structure": {"cell": {"a": 14.354, "b": 3.283, "c": 6.595, "beta": 103.51}, "sites": [["Zr", "4i", 0.1672, 0, 0.0842], ["Zr", "4i", 0.1709, 0, 0.5837], ["Zr", "4i", 0.4987, 0, 0.7629], ["C", "2a", 0, 0, 0], ["C", "4i", 0.3338, 0, 0.6654], ["O", "2c", 0, 0, 0.5], ["N", "4i", 0.3351, 0, 0.1708]], "relaxed_in": "r²SCAN", "starting_structure": "a calculated one from the Alexandria database"}, "ground_state": {"method": "r²SCAN", "program": "dft", "energy_above_hull_meV_per_atom": 9, "magnetic_order": "none"}, "notes_on_the_results": {"notes": ["By Löwdin's projections, N's p orbital along the axis of Vzz holds 1.43 electrons, and the two across it 1.42 each on average. These counts move charge from anions to cations, so they compare only between sites with like neighbours, and to about 0.03 electron. In our tests an imbalance of under 0.2 electron followed the gradient poorly.", "At Zr1, Zr2, Zr3, C1, C2 and O, a coarser mesh of k-points may change the gradient by up to a quarter, or by 0.04 × 10²¹ V/m² where it is small."]}, "run_times": {"this_property": ["r²SCAN single point with electric field gradients, 2 runs (12 atoms): 11 s (600 k-points) and 17 s (1,280 k-points) on 16 vCPUs (AMD EPYC).", "r²SCAN single point (12 atoms, 600 k-points): 14 s on 16 vCPUs (AMD EPYC).", "Together these used 11 vCPU-minutes."]}}